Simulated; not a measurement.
{"title": "A matched pair for the selective deposition of Ru: Ru(chd)(CO)₃, with no inhibitor, on H-terminated Si and on SiO₂", "precursor": "Ru(chd)(CO)₃ [tricarbonyl(1,3-cyclohexadiene)ruthenium]", "co-reactant": "H₂ [hydrogen]", "series": ["Selective deposition: Ru(chd)(CO)₃ [tricarbonyl(1,3-cyclohexadiene)ruthenium], with no inhibitor, on two surfaces. The first is each member in turn, and the second is amorphous SiO₂ with 4.1 OH per nm²", "Selective deposition: each precursor, with no inhibitor, on two surfaces. The first is Si(100)-(2×1), with one H on each dimer atom, and the second is amorphous SiO₂ with 4.1 OH per nm²"], "method": "Plane-wave PAW DFT, on periodic slabs. Learned potentials quenched any glass and proposed the poses and paths, and r²SCAN+rVV10 refined the lowest, so it gives the structures, bond lengths and charges. The other functionals' energies are single points on those structures, with hybrids only where the slab has a gap. A lower pose or path may exist, and only a few sorts of first reaction were searched.", "known_errors": "Such calculations failed our test of whether they predict a measured selectivity. A kinetic rule, which we fixed beforehand, turned their energies into a call of growth on one surface, on the other, or with no selectivity. It was right for 22 of 50 published cases (44%), where always saying “no selectivity” is right for 25. Of the 25 selective cases it got 6 and had 3 backwards, and it called 9 of the other 25 selective. Where all the functionals agreed it was right for 19 of 38. On 24 further cases it got 11, as does that same guess. This tests the slabs, the energies and that rule together, and says nothing of any one energy's accuracy. The simpler comparisons of rates that are given here weren't tested themselves, and neither they nor the methods' agreement should be read as a forecast of whether or where a film grows. Each surface is one small, ideal patch, which is taken to stay as it is. A rate is that of the most reactive site that was found, however scarce, so a face with few such sites can seem as reactive as one with many. Steps, grain boundaries, dirt, later reactions, the precursor's decomposition in the gas and the growth of nuclei are left out, so a ratio of first steps' rates isn't a film's selectivity. This method's transition states missed our check against measurements: r²SCAN+rVV10 put 18 of 19, mostly of small molecules on silicon and metals, lower against the gas than experiments do, and was off by 0.38 eV on average (76% of their mean size, or 3.7 decades in a rate at 250 °C), and rev-vdW-DF2 by 0.30 eV (59%). A second check judged r²SCAN+rVV10's mean errors by pass marks that we fixed beforehand. Its measurements are mostly of small molecules, and its desorptions mostly of weakly bound ones, near 200 K. The 55 free-energy barriers to desorption from metals were 22% off, mostly too high, which passes, but is no better than guessing one value for all (rev-vdW-DF2 was 30% off, mostly too low, and misses). Without Au and Ag r²SCAN+rVV10's error is 32%, which would miss. The 31 on bare oxides and graphite were 18% off, which passes (rev-vdW-DF2 was 29% off, and misses). The 20 prefactors of desorption were 1.5 decades off, mostly too high, which only just passes, but is no better than guessing one value for all. The 16 free-energy barriers to a first reaction on metals were 26% off, mostly too low, which misses (rev-vdW-DF2 was 26% off, mostly too low, and misses). The 14 free-energy barriers to a layer's decomposition on metals were 51% off, mostly too high, which misses, and is no better than guessing one value for all (rev-vdW-DF2 was 50% off, and misses). The worst was four times too high, in a perfect layer that left its fragments no free site, and 3 more layers gave no value. The 10 chances that a precursor reacts at a collision were 4.2 decades off, too high in 8, which misses, and is no better than guessing one value for all (rev-vdW-DF2 was 4.0 decades off, too high in 8, and misses). About half of those references are our estimates from the dose that saturates a face, whereas the calculation is for its best site. The 12 chances that H₂ or CH₄ reacts at a collision with a metal were 1.6 decades off, too high in 12, which passes (rev-vdW-DF2 was 1.0 decades off, too high in 10, and passes). The 43 full layers' densities were 27% off, which misses. On metals the outcome was right for 42 of 43 molecules that react on heating, and 18 of 27 that leave whole, which misses. Another 5 of its slowest cases hadn't ended. No rate was checked for a precursor of Mo, Ru or Hf, on a native oxide, or for any precursor on a layer. Our H-terminated Si(100) is taken to keep all its H, but a dimer's loss of H₂ costs only 2.2 eV on average in r²SCAN+rVV10. So a hot face has some bare dimers, whose reactions are left out, and can outweigh those that are given. The SiO₂ slab isn't in its lowest form. The values here count from the slab as it was prepared, unless they say otherwise.", "definitions": "Energies are electronic ones, in eV, with no zero-point term. A binding energy, a top and a reaction energy count from the surface and the molecule apart, and are negative where they lie lower. A reaction's top is its highest saddle, or what stands in for one, and its products may lie higher still. Its barrier is that top above the whole molecule's bound state, as it's given. No barrier was searched between that state and the gas or a path's start, so the desorption barrier is taken as the binding's size. A reaction's values are those of the site where its path was followed, and its product may lie lower at another. A table of the fastest reaction's rates takes each method's own fastest at each temperature. A star marks what is bound to the surface, and ·H a molecule or ligand that has taken up a hydrogen.", "rates": {"about": "Rates are by transition-state theory, from each named method's energies on r²SCAN+rVV10's structures, with a value for each temperature. The spread is the range of the methods' logarithms. rev-vdW-DF2 and optB88-vdW are close kin, so their agreement shows little. Gases are ideal, with their translation, rigid rotation, symmetry number and spin. Calculated vibrations are r²SCAN+rVV10's harmonic ones, of the whole molecule and of the surface's light atoms that it engages. A small imaginary one counts as real, and any under 50 cm⁻¹ is raised to that. Estimated vibrations come from a rule of ours, which turns a gas's rigid motions into soft vibrations and is fitted to calculated ones, so their prefactors are only typical ones. On 919 calculated states, most of them outside that fit, it misses the free energy's thermal part by 12% on average (about 13-fold in a rate at 280 °C), and by far more with bulky ligands, so it's shifted to match a like calculated state where there is one. Where H₂ meets a precursor's fragment, the estimate for a top or an added product is instead the median of the like calculated ones, which misses those by 7% on average. Every site is taken to cover 0.2 nm², to match the calculated one, to ignore its neighbours and to trap each molecule that strikes it while it's empty. Desorption follows from that by detailed balance. “At once” marks a constant over kT/h, about 10¹³ s⁻¹, where this theory fails and no spread is given. A reaction's rate is how fast an unreacted site is converted for good, if that were its only reaction. A product can fall back until its by-product leaves, or until a further step uses it up, which is assumed to take a second. Only the time that a site spends unreacted is counted, so a rate can exceed that step's. The rate includes the wait for a molecule, so it can't exceed the collisions, and methods that all reach that limit may still differ on the barrier. Tunnelling, other conformers and a weakly bound molecule's free gliding are left out, so the spread isn't the whole error. These are single steps on an ideal face, and not rates of growth.", "celsius": [150, 250, 350], "pressures_Pa": {"precursor": 10, "co-reactant": 100}}, "surfaces": {"H-terminated Si": {"is": "Si(100)-(2×1), with one H on each dimer atom", "note": "This is the flat monohydride, whereas a wafer that was last cleaned in HF is rougher and richer in H.", "slab's_band_edges_from_the_vacuum_eV": {"r²SCAN+rVV10": {"highest_filled": -5.24, "lowest_empty": -3.56}, "HSE06-D3(BJ)": {"highest_filled": -5.49, "lowest_empty": -3.37}}}, "SiO₂": {"is": "amorphous SiO₂ with 4.1 OH per nm²", "note": "This is one patch of 1.5 nm² of one glass, whose sites differ from each other and from other patches'. It has strained small rings, and hollows about 5 Å deep.", "slab's_band_edges_from_the_vacuum_eV": {"r²SCAN+rVV10": {"highest_filled": -8.15, "lowest_empty": -1.93}, "HSE06-D3(BJ)": {"highest_filled": -9.09, "lowest_empty": -1.75}}}}, "precursor_on_the_clean_surfaces": {"H-terminated Si": {"cell": "1.18 nm², 80 atoms before the gas, 2×2 k-points and 540 eV", "whole_molecule": {"held_by": "no bond or hydrogen bond, going by distances", "shortest_distances_Å": {"its H to the face's H": 2.16}, "binding_energy_eV": {"r²SCAN+rVV10": -0.48, "rev-vdW-DF2": -0.46, "optB88-vdW": -0.65, "HSE06-D3(BJ)": -0.6, "ωB97M-V": -0.58, "spread": "0.19 eV (40%)"}, "vibrations": "calculated", "desorption": {"log10_rate_constant_per_second": {"r²SCAN+rVV10": ["at once", "at once", "at once"], "rev-vdW-DF2": ["at once", "at once", "at once"], "optB88-vdW": [11.2, 12.5, "at once"], "HSE06-D3(BJ)": [11.8, 12.9, "at once"], "ωB97M-V": [12.0, "at once", "at once"]}}}, "fastest_reaction_by_r²SCAN+rVV10_at_250_C": {"equation": "Ru(chd)(CO)₃ → Ru(chd)(CO)₂* + CO", "sort": "loss of its CO to the gas", "lengths_at_its_top_Å": {"Ru–C, parting": 2.6}, "barrier_eV": {"r²SCAN+rVV10": 1.52, "rev-vdW-DF2": 1.46, "optB88-vdW": 1.41, "HSE06-D3(BJ)": 1.52, "ωB97M-V": 1.5, "spread": "0.11 eV (7%)"}, "top_eV": {"r²SCAN+rVV10": 1.04, "rev-vdW-DF2": 1.0, "optB88-vdW": 0.76, "HSE06-D3(BJ)": 0.92, "ωB97M-V": 0.93, "spread": "0.28 eV (27%)"}, "reaction_energy_with_the_by_product_in_the_gas_eV": {"r²SCAN+rVV10": 0.49, "rev-vdW-DF2": 0.51, "optB88-vdW": 0.38, "HSE06-D3(BJ)": 0.24, "ωB97M-V": 0.1, "spread": "0.41 eV (84%)"}, "desorption_barrier_of_the_by_product_eV": {"r²SCAN+rVV10": 0.14, "rev-vdW-DF2": 0.15, "optB88-vdW": 0.2, "HSE06-D3(BJ)": 0.18, "ωB97M-V": 0.16, "spread": "0.06 eV (43%)"}, "vibrations": "calculated", "log10_prefactor_per_second_at_250_C": 13.7}, "log10_rate_of_the_fastest_reaction_per_site_per_second": {"r²SCAN+rVV10": [-11.1, -10.8, -9.1], "rev-vdW-DF2": [-12.0, -10.4, -8.7], "optB88-vdW": [-9.9, -8.1, -6.8], "HSE06-D3(BJ)": [-8.6, -9.3, -8.1], "ωB97M-V": [-11.7, -9.7, -8.1], "spread": [3.4, 2.7, 2.3]}, "other_reactions": [{"equation": "Si–H* + Ru(chd)(CO)₃ → Si–Ru(CO)₃(chd·H)*", "doubts": ["Some of these results are doubtful; see the notes after them."], "r²SCAN+rVV10": {"top_eV": 0.77, "reaction_energy_eV": -0.17}, "notes_on_the_results": {"doubts": ["At 250 °C its product mostly falls back.", "Its saddle is very loose, or another motion's."]}}]}, "SiO₂": {"cell": "1.45 nm², 101 atoms before the gas, 1×1 k-points and 540 eV", "whole_molecule": {"held_by": "2 hydrogen bonds between its O and the face's H", "shortest_distances_Å": {"its O to the face's H": 1.79}, "bader_charge_of_the_bound_molecule_e": 0.03, "binding_energy_eV": {"r²SCAN+rVV10": -0.96, "rev-vdW-DF2": -0.81, "optB88-vdW": -1.17, "HSE06-D3(BJ)": -1.04, "ωB97M-V": -0.96, "spread": "0.36 eV (37%)"}, "vibrations": "calculated", "desorption": {"log10_prefactor_per_second_at_250_C": 19.0, "log10_rate_constant_per_second": {"r²SCAN+rVV10": [8.9, 10.8, 12.1], "rev-vdW-DF2": [10.7, 12.3, "at once"], "optB88-vdW": [6.4, 8.8, 10.4], "HSE06-D3(BJ)": [7.9, 10.1, 11.5], "ωB97M-V": [8.9, 10.8, 12.1], "spread": [4.3, 3.5, null]}}}, "fastest_reaction_by_r²SCAN+rVV10_at_250_C": {"equation": "Ru(chd)(CO)₃ → Ru(chd)(CO)₂* + CO", "doubts": ["Some of these results are doubtful; see the notes after them."], "sort": "loss of its CO to the gas", "lengths_at_its_top_Å": {"Ru–C, parting": 3.04, "Ru–O, forming": 2.7}, "barrier_eV": {"r²SCAN+rVV10": 1.84, "rev-vdW-DF2": 1.8, "optB88-vdW": 1.75, "HSE06-D3(BJ)": 1.83, "ωB97M-V": 1.55, "spread": "0.29 eV (16%)"}, "top_eV": {"r²SCAN+rVV10": 0.87, "rev-vdW-DF2": 0.99, "optB88-vdW": 0.58, "HSE06-D3(BJ)": 0.79, "ωB97M-V": 0.59, "spread": "0.41 eV (47%)"}, "reaction_energy_with_the_by_product_in_the_gas_eV": {"r²SCAN+rVV10": 0.91, "rev-vdW-DF2": 0.96, "optB88-vdW": 0.65, "HSE06-D3(BJ)": 0.76, "ωB97M-V": 0.55, "spread": "0.41 eV (45%)"}, "the_same_with_the_product_settled_to_a_lower_form_which_the_rates_do_not_use_eV": {"r²SCAN+rVV10": 0.72, "rev-vdW-DF2": 0.78, "optB88-vdW": 0.41, "HSE06-D3(BJ)": 0.58, "ωB97M-V": 0.39, "spread": "0.39 eV (54%)"}, "desorption_barrier_of_the_by_product_eV": {"r²SCAN+rVV10": 0.13, "rev-vdW-DF2": 0.11, "optB88-vdW": 0.16, "HSE06-D3(BJ)": 0.14, "ωB97M-V": 0.12, "spread": "0.05 eV (38%)"}, "vibrations": "calculated and estimated", "log10_prefactor_per_second_at_250_C": 14.9, "notes_on_the_results": {"doubts": ["Another proposed path, which might be lower, came to nothing in DFT."]}}, "log10_rate_of_the_fastest_reaction_per_site_per_second": {"r²SCAN+rVV10": [-8.2, -9.3, -7.9], "rev-vdW-DF2": [-10.3, -10.4, -8.8], "optB88-vdW": [-5.8, -6.6, -5.6], "HSE06-D3(BJ)": [-9.1, -8.5, -7.2], "ωB97M-V": [-7.9, -6.6, -5.6], "spread": [4.5, 3.8, 3.2]}, "other_reactions": [{"equation": "O–H* + Ru(chd)(CO)₃ → O–Ru(CO)₃(chd·H)*", "doubts": ["Its top is the highest structure on the lowest way through all that DFT's search calculated, and may be no true saddle."], "r²SCAN+rVV10": {"top_eV": -0.08, "reaction_energy_eV": -0.69}, "notes_on_the_results": {"doubts": ["At 250 °C its product mostly falls back."]}}]}}, "co_reactant_on_the_clean_surface": {"H-terminated Si": {"cell": "1.18 nm², 80 atoms before the gas, 2×2 k-points and 510 eV", "whole_molecule": {"held_by": "no bond or hydrogen bond, going by distances", "shortest_distances_Å": {"its H to the face's H": 2.64}, "binding_energy_eV": {"r²SCAN+rVV10": -0.04, "rev-vdW-DF2": -0.05, "optB88-vdW": -0.07, "HSE06-D3(BJ)": -0.08, "ωB97M-V": -0.08, "spread": "0.04 eV"}, "vibrations": "calculated", "desorption": {"log10_prefactor_per_second_at_250_C": 12.4, "log10_rate_constant_per_second": {"r²SCAN+rVV10": ["at once", 12.9, 12.8], "rev-vdW-DF2": [12.8, 12.8, 12.7], "optB88-vdW": [12.6, 12.6, 12.6], "HSE06-D3(BJ)": [12.5, 12.5, 12.4], "ωB97M-V": [12.5, 12.5, 12.5], "spread": [null, 0.4, 0.4]}}}, "fastest_reaction_by_r²SCAN+rVV10_at_250_C": {"equation": "H₂ → H* + H*, opening one of the face's Si–Si bonds", "sort": "scission of its H–H bond", "lengths_at_its_top_Å": {"H–H, parting": 0.88, "Si–Si, parting": 3.15, "H–Si, forming": 1.79}, "barrier_eV": {"r²SCAN+rVV10": 2.54, "rev-vdW-DF2": 2.47, "optB88-vdW": 2.51, "HSE06-D3(BJ)": 2.5, "ωB97M-V": 2.72, "spread": "0.25 eV (10%)"}, "top_eV": {"r²SCAN+rVV10": 2.5, "rev-vdW-DF2": 2.42, "optB88-vdW": 2.44, "HSE06-D3(BJ)": 2.42, "ωB97M-V": 2.64, "spread": "0.22 eV (9%)"}, "reaction_energy_eV": {"r²SCAN+rVV10": -0.21, "rev-vdW-DF2": -0.17, "optB88-vdW": -0.25, "HSE06-D3(BJ)": -0.23, "ωB97M-V": -0.33, "spread": "0.16 eV (76%)"}, "vibrations": "calculated", "log10_prefactor_per_second_at_250_C": 10.6}, "log10_rate_of_the_fastest_reaction_per_site_per_second": {"r²SCAN+rVV10": [-25.9, -20.1, -16.2], "rev-vdW-DF2": [-24.8, -19.3, -15.5], "optB88-vdW": [-25.2, -19.5, -15.7], "HSE06-D3(BJ)": [-24.8, -19.3, -15.5], "ωB97M-V": [-27.5, -21.5, -17.3], "spread": [2.7, 2.2, 1.8]}}}, "co_reactant_on_what_the_precursor_leaves_at_250_C": {"SiO₂": {"the_fragment": "It's the product of Ru(chd)(CO)₃ → Ru(chd)(CO)₂* + CO. The fragment is taken as given. By r²SCAN+rVV10 at 250 °C and 10 Pa it forms at 10^-9.3 s⁻¹ for each site. That first reaction has doubts of its own. An atom that is called the face's may be the fragment's.", "cell": "1.45 nm², 120 atoms before the gas, 1×1 k-points and 540 eV", "whole_molecule": {"held_by": "no bond or hydrogen bond, going by distances", "shortest_distances_Å": {"its H to the face's H": 2.26}, "bader_charge_of_the_bound_molecule_e": 0.0, "binding_energy_eV": {"r²SCAN+rVV10": -0.07, "rev-vdW-DF2": -0.02, "optB88-vdW": -0.06, "HSE06-D3(BJ)": -0.05, "spread": "0.05 eV"}, "vibrations": "calculated", "desorption": {"log10_rate_constant_per_second": {"r²SCAN+rVV10": ["at once", "at once", "at once"], "rev-vdW-DF2": ["at once", "at once", "at once"], "optB88-vdW": ["at once", "at once", "at once"], "HSE06-D3(BJ)": ["at once", "at once", "at once"]}}}, "fastest_reaction_by_r²SCAN+rVV10_at_250_C": {"equation": "Ru(chd)(CO)₂* + H₂ → Ru(chd)(CO)₂(H₂), which leaves the face", "doubts": ["Its top is the highest structure on the lowest way through all that DFT's search calculated, and may be no true saddle.", "Some of these results are doubtful; see the notes after them."], "sort": "displacement of the whole fragment from the face", "lengths_at_its_top_Å": {"Ru–O, parting": 2.81, "Ru–H, forming": 4.27}, "barrier_eV": {"r²SCAN+rVV10": 0.12, "rev-vdW-DF2": 0.05, "optB88-vdW": 0.05, "HSE06-D3(BJ)": 0.09, "spread": "0.07 eV (58%)"}, "top_eV": {"r²SCAN+rVV10": 0.05, "rev-vdW-DF2": 0.02, "optB88-vdW": -0.01, "HSE06-D3(BJ)": 0.04, "ωB97M-V": 0.11, "spread": "0.12 eV"}, "reaction_energy_with_the_by_product_in_the_gas_eV": {"r²SCAN+rVV10": 0.48, "rev-vdW-DF2": 0.43, "optB88-vdW": 0.81, "HSE06-D3(BJ)": 0.48, "ωB97M-V": 0.46, "spread": "0.38 eV (79%)"}, "desorption_barrier_of_the_by_product_eV": {"r²SCAN+rVV10": 1.04, "rev-vdW-DF2": 0.93, "optB88-vdW": 1.27, "HSE06-D3(BJ)": 1.14, "ωB97M-V": 1.02, "spread": "0.34 eV (33%)"}, "vibrations": "calculated and estimated", "log10_prefactor_per_second_at_250_C": 13.3, "notes_on_the_results": {"doubts": ["An approximate top stands in for its transition state, so its rate is rough.", "Its top has no imaginary vibration among the atoms that were moved, so it's very flat, or needs more of the face to move."]}}, "log10_rate_of_the_fastest_reaction_per_site_per_second": {"r²SCAN+rVV10": [3.3, 3.9, 4.2], "rev-vdW-DF2": [3.7, 4.2, 4.5], "optB88-vdW": [-0.7, 1.1, 2.3], "HSE06-D3(BJ)": [3.4, 3.9, 4.3], "spread": [4.4, 3.1, 2.2]}, "other_reactions": [{"equation": "Ru(chd)(CO)₂* + H₂ → RuH(CO)₂(chd·H)*, and then RuC₈H₁₀O₂ leaves to the gas", "doubts": ["Its top is the highest structure on the lowest way through all that DFT's search calculated, and may be no true saddle.", "Some of these results are doubtful; see the notes after them."], "r²SCAN+rVV10": {"top_eV": 0.05, "reaction_energy_with_the_by_product_in_the_gas_eV": 0.32}, "notes_on_the_results": {"doubts": ["A stretch of that way, between two like minima, has no located saddle, and a higher one may lie there.", "Its top has no imaginary vibration among the atoms that were moved, so it's very flat, or needs more of the face to move.", "Its by-product was taken away and the rest relaxed. A short scan of any bond that held it met nothing harder than the reaction itself, but no saddle was searched for, so the rate is an upper limit."]}}, {"equation": "Ru(chd)(CO)₂* + H₂ → Ru(chd)(CO)(H₂)* + CO", "doubts": ["Its top is the highest structure on the lowest way through all that DFT's search calculated, and may be no true saddle."], "r²SCAN+rVV10": {"top_eV": 1.33, "reaction_energy_with_the_by_product_in_the_gas_eV": 1.51}, "notes_on_the_results": {"doubts": ["At its path's end the fragment's metal has lost its last bond to the face, which the equation doesn't show."]}}]}}, "comparison": {"about": "These are calculated steps on ideal slabs, and no forecast of whether or where a film grows, even where the methods agree. A rule that we built on such steps called 22 of 50 published cases of selective deposition rightly (44%), where always saying “no selectivity” gets 25. What follows comes from the same states as the rates above. The precursor's uptake is how often an empty site gains it for at least a second. Where the bound molecule stays that long, every collision is assumed to count, less any that a calculated saddle before that state turns back. Otherwise it's the collisions times the chance of its likeliest reaction that leaves its central atom there. It has a range where a product can fall back or carry that atom off, or where the whole molecule, if it ignored its neighbours, would fill most sites but leaves within a second, as the further step that uses that state up takes a second or no time. Where r²SCAN+rVV10 has a by-product leave within that second, its calculated exit is the further step, and gives no range.", "log10_of_the_precursor's_uptake_on_H-terminated Si_over_that_on_SiO₂": {"r²SCAN+rVV10": ["-10.7 to -2.9", "-10.1 to 1.0", "-8.3 to 0.8"], "rev-vdW-DF2": ["-11.1 to 0.3", "-9.3 to 2.3", "-7.6 to 2.0"], "optB88-vdW": ["-12.6 to -1.1", "-9.9 to 1.0", "-8.1 to 0.8"], "HSE06-D3(BJ)": ["-8.8 to 0.5", "-9.1 to 1.7", "-7.7 to 1.5"], "ωB97M-V": ["-11.5 to -3.8", "-9.2 to -3.1", "-7.4 to -2.6"], "spread": [4.3, 5.4, 4.6]}, "at_250_C": "By r²SCAN+rVV10, on H-terminated Si the precursor is taken up by reacting (Ru(chd)(CO)₃ → Ru(chd)(CO)₂* + CO), at under 10^-10 s⁻¹, or at about 10^-8 s⁻¹ if the product of another path (Si–H* + Ru(chd)(CO)₃ → Si–Ru(CO)₃(chd·H)*), which can fall back, is used up at once. On SiO₂ the precursor is taken up by reacting (Ru(chd)(CO)₃ → Ru(chd)(CO)₂* + CO), at about 10^-9 s⁻¹, or at very roughly 10^-1 s⁻¹ if the product of another path (O–H* + Ru(chd)(CO)₃ → O–Ru(CO)₃(chd·H)*), which can fall back, is used up at once. On SiO₂ that reaction may have an easier way than the one that is given, so the rate may be too low. Its calculated uptake is left undecided between the two by r²SCAN+rVV10, rev-vdW-DF2, optB88-vdW and HSE06-D3(BJ), but at least tenfold faster on SiO₂ by ωB97M-V."}, "run_times": {"about": "Measured hours of all the calculations that this pair draws on, most of which other records share. A card is a GPU.", "programs": ["dft", "dft", "PET-MAD-S 1.6.0", "dft-python", "simple-dftd3 1.7"], "r²SCAN+rVV10": {"core_hours": 841.39}, "rev-vdW-DF2": {"core_hours": 26.62}, "optB88-vdW": {"core_hours": 34.19}, "HSE06-D3(BJ)": {"core_hours": 112.57, "card_hours": 0.08}, "ωB97M-V": {"core_hours": 370.05, "card_hours": 0.17}, "searches, and other runs": {"core_hours": 418.07, "card_hours": 0.32}}}